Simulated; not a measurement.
{"formula": "Li2La2Ti3O10", "space_group": "I4/mmm", "property": "spin–orbit splittings at the band edges", "method": {"name": "r²SCAN with spin–orbit coupling", "program": "dft", "known_error": "In our tests on 11 semiconductors with no atom heavier than tellurium, r²SCAN's split-off energies were typically 5% under the measured ones (in Carrier and Wei, arXiv:cond-mat/0403409), while its gaps are usually too narrow, and its spin splittings have had only one test against measurement (Sakano et al., arXiv:1205.3005)."}, "notes": ["The bands, and so the gap, were made self-consistent with spin–orbit coupling, with no atom moved.", "The crystal has an inversion, which with time reversal keeps every level twofold, so no band's spins are split.", "Coordinates of k are in the reciprocal axes of the conventional cell.", "The remaining notes are on the crystal's structure and ground state.", "The gap in r²SCAN is typically 20 to 30% too narrow, by our tests."], "structure": {"cell": {"a": 3.851, "c": 26.351}, "sites": [["Li", "4d", 0, 0.5, 0.25], ["La", "4e", 0, 0, 0.4183], ["Ti", "2a", 0, 0, 0], ["Ti", "4e", 0, 0, 0.1591], ["O", "4c", 0, 0.5, 0], ["O", "4e", 0, 0, 0.0731], ["O", "4e", 0, 0, 0.2261], ["O", "8g", 0, 0.5, 0.144]], "relaxed_in": "r²SCAN", "starting_structure": "a calculated one from the Materials Project"}, "values": {"r²SCAN_gap_without_the_coupling_eV": 2.57, "r²SCAN_gap_with_the_coupling_eV": 2.57, "valence_top_at": "zone-boundary point k = (0.5, 0.5, 0)", "conduction_bottom_at": "Γ", "valence_spin_splitting_meV": 0, "valence_spin_splitting_coefficient_α_eV_Å": 0, "conduction_spin_splitting_meV": 0, "conduction_spin_splitting_coefficient_α_eV_Å": 0}, "measured": ["Measured: band gap 3.64 eV (powder)."], "ground_state": {"method": "r²SCAN", "program": "dft", "energy_above_hull_meV_per_atom": 15, "magnetic_order": "none"}, "notes_on_the_results": {"notes": ["Without the coupling, the conduction edge at Γ has three levels within 290 meV. With it, the second pair of levels there lies 290 meV higher than the first, and the third 292 meV higher. The closest fit to one threefold level has a split-off energy of under 1 meV. That doesn't count as a value, since they may be unrelated f levels of La.", "Without the coupling, the valence edge isn't a threefold level that lies clear of the other bands, so it gets no split-off energy."]}, "run_times": {"this_property": ["r²SCAN+SOC single point with band energies (17 atoms, 49 k-points, with a search for the band edges over many further k-points): 22 s on 16 vCPUs (AMD EPYC)."]}}